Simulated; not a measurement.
{"formula": "Na3CrPu2Se6", "space_group": "C2/m", "property": "effective masses", "method": {"name": "r²SCAN without spin–orbit coupling or phonons, as the bare bands' conductivity masses, averaged over each edge's carriers at 300 K", "program": "The DFT code and BoltzTraP2 26.3.1", "known_error": "We have no test on magnets or on f bands, whose masses depend strongly on the functional."}, "notes": ["A carrier's mass is the harmonic mean over directions.", "The distance to the next band is the least at one k-point, among the states within 0.1 eV of the edge.", "A density-of-states mass is that of one band with both spins which would hold as many carriers.", "The moments are held in their order, which a real crystal may have lost at 300 K. Another order, even of nearly the same energy, can halve or double a heavy mass.", "In reality an actinide's 5f bands are much changed by spin–orbit coupling and by correlation, which are left out, so the figures for any edge that is made of them are only a rough guide.", "Coordinates of k are in the reciprocal axes of the conventional cell.", "The remaining notes are on the crystal's structure and ground state.", "A partly filled 5f shell has several states in r²SCAN, and a calculation can end in one that is up to 0.1 eV per atom above the lowest, with another gap and another ranking of the magnetic orders.", "r²SCAN puts the filled 5f levels of plutonium too high and the empty ones too low, so the real gap may be much wider than r²SCAN's.", "The ground state's two gaps alone don't show whether spin–orbit coupling has inverted the bands.", "r²SCAN can choose the wrong magnetic order, or give one to a crystal that really has none."], "caution": "Some of these results are doubtful; see the notes after them.", "structure": {"cell": {"a": 7.141, "b": 12.231, "c": 7.276, "beta": 109.18}, "sites": [["Na", "2a", 0, 0, 0], ["Na", "4g", 0, 0.3327, 0], ["Cr", "2d", 0, 0.5, 0.5], ["Pu", "4h", 0, 0.1674, 0.5], ["Se", "4i", 0.2703, 0, 0.7182], ["Se", "8j", 0.2275, 0.3473, 0.7255]], "relaxed_in": "r²SCAN", "starting_structure": "a calculated one from the Alexandria database"}, "values": {"electron_mass_mₑ": 2.3, "electron_masses_by_direction_mₑ": {"at 7° from a": 1.3, "along b": 3.0, "at 7° from the normal to the ab plane": 4.5}, "electron_density_of_states_mass_mₑ": 2.5, "effective_density_of_conduction_states_at_300_K_per_cm3": 1e+20, "conduction_bottom_at": "near k = (0.69, 0, −0.22)", "distance_to_the_next_conduction_band_of_its_spin_eV": 0.02, "distance_to_the_conduction_bottom_of_the_other_spin_eV": 1.22, "hole_mass_mₑ": 0.71, "hole_masses_by_direction_mₑ": {"at 4° from a": 0.32, "along b": 1.2, "at 4° from the normal to the ab plane": 4.7}, "hole_density_of_states_mass_mₑ": 0.64, "effective_density_of_valence_states_at_300_K_per_cm3": 1.3e+19, "valence_top_at": "Γ", "distance_to_the_next_valence_band_of_its_spin_eV": 0.17, "distance_to_the_valence_top_of_the_other_spin_eV": 1.26}, "ground_state": {"method": "r²SCAN", "program": "dft", "energy_above_hull_meV_per_atom": 44, "magnetic_order": "ferromagnetic", "kind_of_order_is_decided_in_this_method": false}, "notes_on_the_results": {"notes": ["The gap of these bands, 0.31 eV, is well under HSE06's, 1.11, so their edges may be other states than the real ones, or have other shapes.", "The real crystal may be a metal, without these band edges.", "The remaining notes are on the crystal's structure and ground state.", "The ground state's moments on plutonium are the spins alone, without the orbital moments that spin–orbit coupling brings. The real moments on plutonium, and their order, may be quite different, or they may vanish.", "The magnetic order is undecided, since the lowest states are too close to rank with confidence.", "The gap depends on the order: in r²SCAN and on the same k-points, another state, with opposed spins and no net moment, has a gap that is 0.09 eV wider."]}, "run_times": {"this_property": ["r²SCAN single point with band energies, 7 runs (12 atoms, 192 k-points, spin-polarised): from 2.8 min (bands at 60 k-points) to 9.0 min (bands at 1 k-point) on 16 vCPUs, summing to 44 min.", "BoltzTraP2, band interpolation and Boltzmann transport (12 atoms, 9 bands, 690 irreducible k-points): 27 s on 4 vCPUs (AMD EPYC).", "Together these used 12 vCPU-hours."]}}